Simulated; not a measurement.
{"formula": "Mn6O7F5", "space_group": "P1", "property": "orbital make-up of the electronic states", "method": {"name": "r²SCAN+U (U = 1.7 eV on Mn), with Löwdin's projections of the states", "program": "our DFT code", "known_error": "In our tests on eleven compounds of Cr to Ni, VASP's U, which acts on other orbitals than our DFT code's, gave the d states 1 to 9 points more of the valence edge, in one made the lowest empty state another band's, and moved the d states' centre up by up to 0.4 eV and the anion's p down by up to 0.6 in the five where those were compared, while another choice of orbitals often changes a share by 10 to 60% of itself."}, "notes": ["Our DFT code projects the states on free atoms' orbitals, made orthogonal by Löwdin's method, and our own script averages over energy, so counts and shares are approximate.", "A shell's centre is the mean energy of the middle 80% of its filled states, over all its element's atoms, and its marks are the means around their 10% and 90% points. Its count includes its share of the bonds, so a formally empty shell has one too.", "What a shell has below the lowest energy that is counted, as in the 2s bands of N, O and F, is left out, so its count can be short.", "Energies are from the valence-band top, and states are counted down to −12 eV. A shell may have gaps between its marks, so its centre is a mean and needn't be a level. Weight in a distant band can pull a mark far out, and the centre too.", "The U lowers the filled states of the shell that it acts on and raises the empty ones, so these figures depend on its size.", "The shares of the highest filled and the lowest empty state are means over any states that are degenerate with them. Those within 0.3 eV can differ, since a flatter band nearby can outweigh that state.", "The rest of the states lies in shells that aren't named, such as most elements' outer s, or in no orbital, as between the atoms. Most metals' empty p shells aren't projected on, so their neighbours' counts and shares take in part of that weight.", "The remaining notes are on the crystal's structure and ground state.", "In our tests on oxides, the gap in r²SCAN with a U missed measured ones by 0.5 eV on average, and was about as often too wide as too narrow.", "r²SCAN+U can choose the wrong magnetic order, or give one to a crystal that really has none."], "caution": "The crystal's structure or ground state is in some doubt; see the notes after the results.", "structure": {"cell": {"a": 4.747, "b": 5.646, "c": 7.511, "alpha": 83.87, "beta": 85.52, "gamma": 81.77}, "sites": [["Mn", "1a", 0, 0, 0], ["Mn", "1a", 0.0057, 0.3449, 0.6627], ["Mn", "1a", 0.5068, 0.1806, 0.3281], ["Mn", "1a", 0.5013, 0.8424, 0.6594], ["Mn", "1a", 0.5304, 0.5279, 0.0031], ["Mn", "1a", 0.997, 0.6782, 0.3201], ["O", "1a", 0.3055, 0.1426, 0.5616], ["O", "1a", 0.3051, 0.8079, 0.8927], ["O", "1a", 0.3196, 0.4825, 0.2274], ["O", "1a", 0.702, 0.5446, 0.7631], ["O", "1a", 0.6975, 0.8806, 0.4293], ["O", "1a", 0.7158, 0.2208, 0.0979], ["O", "1a", 0.8355, 0.7445, 0.0969], ["F", "1a", 0.1854, 0.6449, 0.5458], ["F", "1a", 0.1792, 0.283, 0.8917], ["F", "1a", 0.2015, 0.9937, 0.2024], ["F", "1a", 0.8149, 0.3722, 0.4418], ["F", "1a", 0.8176, 0.037, 0.7852]], "relaxed_in": "r²SCAN+U (U = 1.7 eV on Mn)", "starting_structure": "a calculated one from the Materials Project"}, "values": {"filled_shells": {"Mn 3d": {"electrons_per_atom": 4.8, "centre_eV": -3.35, "lower_mark_eV": -6.0, "upper_mark_eV": -0.7}, "O 2p": {"electrons_per_atom": 5.0, "centre_eV": -2.75, "lower_mark_eV": -5.5, "upper_mark_eV": -0.5}, "F 2p": {"electrons_per_atom": 5.6, "centre_eV": -4.7, "lower_mark_eV": -6.3, "upper_mark_eV": -2.4}}, "shares_within_0.3_eV_of_the_valence_band_top_percent": {"O 2p": 51, "Mn 3d": 37, "F 2p": 8, "the rest": 3}, "shares_within_0.3_eV_of_the_conduction_band_bottom_percent": {"Mn 3d": 63, "O 2p": 17, "F 2p": 14, "the rest": 6}, "shares_of_the_highest_filled_state_percent": {"O 2p": 48, "Mn 3d": 40, "F 2p": 7, "the rest": 5}, "shares_of_the_lowest_empty_state_percent": {"Mn 3d": 65, "F 2p": 15, "O 2p": 14, "the rest": 7}}, "ground_state": {"method": "r²SCAN+U", "program": "our DFT code", "energy_above_hull_meV_per_atom": 28, "magnetic_order": "antiferromagnetic"}, "notes_on_the_results": {"notes": ["The remaining notes are on the crystal's structure and ground state.", "The electrons with a U may settle in several states, and this is the lowest that a search found in this cell."]}, "run_times": {"this_property": ["Our DFT code, r²SCAN+U single point with density of states (36 atoms, 72 k-points, 480-point k-mesh for the density of states, spin-polarised): 4.4 min on 16 vCPUs (AMD EPYC)."]}}